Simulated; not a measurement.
{"formula": "Cs2SiIBr5", "space_group": "I4mm", "property": "spin–orbit splittings at the band edges", "method": {"name": "r²SCAN with spin–orbit coupling", "program": "dft", "known_error": "In our tests on 11 semiconductors with no atom heavier than tellurium, r²SCAN's split-off energies were typically 5% under the measured ones (in Carrier and Wei, arXiv:cond-mat/0403409), while its gaps are usually too narrow, and its spin splittings have had only one test against measurement (Sakano et al., arXiv:1205.3005)."}, "notes": ["The bands, and so the gap, were made self-consistent with spin–orbit coupling, with no atom moved.", "The remaining notes are on the crystal's structure and ground state.", "The gap of a halide in r²SCAN+rVV10 is typically 25 to 35% too narrow, by our tests.", "With spin–orbit coupling a gap in r²SCAN+rVV10 is usually too narrow, so it needn't be nearer the real one than the gap without."], "structure": {"cell": {"a": 7.667, "c": 10.516}, "sites": [["Cs", "4b", 0, 0.5, 0], ["Si", "2a", 0, 0, 0.2483], ["I", "2a", 0, 0, 0.5034], ["Br", "2a", 0, 0, 0.0188], ["Br", "8c", 0.2236, 0.2236, 0.2496]], "relaxed_in": "r²SCAN+rVV10", "starting_structure": "a calculated one from the Alexandria database"}, "values": {"r²SCAN_gap_without_the_coupling_eV": 1.46, "r²SCAN_gap_with_the_coupling_eV": 1.25, "valence_top_at": "Γ", "conduction_bottom_at": "Γ", "valence_spin_splitting_meV": 0, "valence_spin_splitting_coefficient_α_eV_Å": "under 0.05", "conduction_spin_splitting_meV": 0, "conduction_spin_splitting_coefficient_α_eV_Å": 0.08}, "ground_state": {"method": "r²SCAN+rVV10", "program": "dft", "energy_above_hull_meV_per_atom": 36, "magnetic_order": "none"}, "notes_on_the_results": {"notes": ["Without the coupling, neither edge is a threefold level that lies clear of the other bands, so no split-off energy is given.", "Spins at the valence edge: the band's two branches lie within 1 meV of each other. Near Γ they have no splitting that is linear in k, or one with a coefficient under 0.05 eV Å. The fit gives about 0.045, which is too small to be resolved here.", "Spins at the conduction edge: the band's two branches lie within 1 meV of each other. Near Γ they part by 2αk, with a linear coefficient α of 0.08 eV Å across [0 0 1] and next to nothing along it. The spins circle round the point at right angles to k, in Rashba's pattern. Their component along any one axis makes up at most 50% of their squared length, with each direction of k weighted by its splitting squared. Rashba's pattern makes up 100% of the spins' squared length, with the same weights."]}, "run_times": {"this_property": ["r²SCAN single point, 2 runs (9 atoms): 6 s (3×3×3 k-mesh) and 10 s (5×5×5 k-mesh) on 4 vCPUs (Intel Xeon).", "r²SCAN single point with band energies, 2 runs (9 atoms, 3×3×3 k-mesh): 7 s (bands at 10 k-points) and 13 s (bands at 37 k-points) on 4 vCPUs (Intel Xeon).", "r²SCAN+SOC single point with band energies (9 atoms, 3×3×3 k-mesh, with a search for the band edges over many further k-points): 28 s on 16 vCPUs (Intel Xeon).", "Together these used 9.9 vCPU-minutes."]}}